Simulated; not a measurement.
{"formula": "CsK3Ag2Sb2", "space_group": "Pm", "property": "relaxed structure and formation energy", "method": {"name": "r²SCAN+rVV10", "program": "dft"}, "notes": ["A learned potential took the relaxation's first steps, and DFT finished it. No distortion of lower symmetry was looked for, except any that an order of spins or orbitals brings, so the crystal may be unstable against one.", "The values with spin–orbit coupling rest on a further run, with no atom moved. All the others leave it out.", "The hull is built from a list of measured and predicted phases of these elements, in the same method. Most of those were relaxed by a learned potential and then loosely by DFT, which in a few left the potential's cell as it was.", "In our tests the cohesive energies of 22 transition metals missed by 0.4 eV per atom on average, and a compound carries its elements' errors in proportion.", "A label such as K1 counts that element's sites, in the structure's order.", "The formation energy is relative to bcc Cs, bcc K, fcc Ag and rhombohedral Sb.", "Our list of phases has no other structure of this formula, so none was compared.", "The gap in r²SCAN+rVV10 is typically 20 to 30% too narrow, by our tests."], "structure": {"cell": {"a": 6.445, "b": 6.278, "c": 7.22, "beta": 104.38}, "sites": [["Cs", "1a", 0, 0, 0], ["K", "1a", 0.3602, 0, 0.6749], ["K", "1b", 0.0959, 0.5, 0.3467], ["K", "1b", 0.7464, 0.5, 0.6769], ["Ag", "2c", 0.5568, 0.2531, 0.1814], ["Sb", "1a", 0.7958, 0, 0.4532], ["Sb", "1b", 0.3142, 0.5, 0.9067]], "relaxed_in": "r²SCAN+rVV10", "before_relaxation": {"source": "a calculated one from the Open Quantum Materials Database", "space_group": "Pm", "cell": {"a": 6.682, "b": 6.478, "c": 7.096, "beta": 104.8}, "sites": [["Cs", "1a", 0, 0, 0], ["K", "1a", 0.3487, 0, 0.663], ["K", "1b", 0.0617, 0.5, 0.3506], ["K", "1b", 0.7154, 0.5, 0.6815], ["Ag", "2c", 0.5415, 0.2526, 0.1748], ["Sb", "1a", 0.7804, 0, 0.4483], ["Sb", "1b", 0.2885, 0.5, 0.9056]]}}, "values": {"formation_energy_eV_per_atom": -0.473, "energy_above_hull_meV_per_atom": 15, "cohesive_energy_eV_per_atom": 2.41, "band_gap_eV": 1.3, "gap_is_direct": false, "least_direct_gap_eV": 1.35, "density_g_per_cm3": 4.16, "volume_Å3_per_atom": 35.37, "magnetic_order": "none", "formation_energy_with_spin_orbit_eV_per_atom": -0.473, "band_gap_with_spin_orbit_eV": 1.27, "least_direct_gap_with_spin_orbit_eV": 1.33, "dimensions_of_bonding": 3, "is_polar": true, "nearest_neighbours_Å": {"Ag–Sb": 2.69, "K–Sb": 3.56, "K–K": 3.66, "Cs–K": 3.69}, "neighbours": {"Cs": "6 K at 3.69 to 4.21 Å, 4 Ag (2 at 3.78 and 2 at 3.85 Å) and 4 Sb (1 at 3.82, 1 at 3.84 and 2 at 3.88 Å)", "K1": "4 Sb (1 at 3.56, 1 at 3.59 and 2 at 3.60 Å), 2 Cs at 3.69 and 4.21 Å, 2 Ag at 3.90 Å and 4 K (2 at 4.00 and 2 at 4.05 Å)", "K2": "4 K (1 at 3.66, 2 at 4.05 and 1 at 4.28 Å), 4 Ag (2 at 3.72 and 2 at 3.80 Å), 4 Sb (1 at 3.78, 2 at 3.86 and 1 at 3.94 Å) and 2 Cs at 3.97 Å", "K3": "4 Sb (3 at 3.58 and 1 at 3.62 Å), 4 K (1 at 3.66, 2 at 4.00 and 1 at 4.28 Å), 2 Ag at 3.81 Å and 2 Cs at 4.01 Å", "Ag": "2 Sb at 2.69 Å (179° apart), 2 Ag at 3.10 and 3.18 Å, 4 K at 3.72 to 3.90 Å and 2 Cs at 3.78 and 3.85 Å", "Sb1 and Sb2": "2 Ag at 2.69 Å (70 to 72° apart), 6 K at 3.56 to 3.94 Å and 2 Cs at 3.82 to 3.88 Å"}, "lowest_mixture_of_other_formulas": [{"formula": "K2AgSb", "space_group": "Cmcm", "share_of_atoms": 0.5, "formation_energy_eV_per_atom": -0.481, "structure_is_from": "the Materials Project"}, {"formula": "CsKAgSb", "space_group": "P2_1/m", "share_of_atoms": 0.5, "formation_energy_eV_per_atom": -0.496, "structure_is_from": "OQMD"}], "energy_above_that_mixture_meV_per_atom": 15}, "notes_on_the_results": {"notes": ["No moments survive from a start with parallel spins.", "The band gap is indirect, from the zone-boundary point k = (0.5, 0, −0.5) to Γ. The least direct gap lies at Γ. Here k is in the reciprocal axes of the conventional cell."], "on_the_method": {"known_error": "On compounds with a large volume per atom in our tests, it missed measured formation enthalpies by 0.06 eV per atom and volumes by 1.7% on average. Its competing phases and elements may have used any of our builds. Put on one zero, their energies agreed within 0.13 meV per atom in nine of ten, but about one magnetic run in fifty ended in another state."}}, "run_times": {"relaxation_and_ground_state": ["The learned potential PET-MAD, first guess at the structure, which DFT may not use (8 atoms): 13 s on 4 vCPUs (AMD EPYC).", "r²SCAN+rVV10 single point, 2 runs (8 atoms): 10 s (24 k-points) and 35 s (36 k-points, spin-polarised) on 4 vCPUs (Intel Xeon).", "r²SCAN+rVV10 relaxation (8 atoms, 36 k-points, 6 steps): 31 s on 4 vCPUs (Intel Xeon).", "r²SCAN+rVV10 relaxation (8 atoms, 150 k-points, 4 steps): 28 s on 16 vCPUs (Intel Xeon).", "r²SCAN+rVV10 single point with band energies (8 atoms, 36 k-points, bands at 99 k-points): 15 s on 16 vCPUs (Intel Xeon).", "r²SCAN+rVV10 single point with band energies (8 atoms, 36 k-points, bands at 25 k-points): 25 s on 4 vCPUs (Intel Xeon).", "r²SCAN+rVV10+SOC single point with band energies (8 atoms, 24 k-points, bands at 13 k-points): 14 s on 16 vCPUs (Intel Xeon).", "Together these used 23 vCPU-minutes."]}}